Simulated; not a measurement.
{"formula": "Cu4Si", "space_group": "I4/m", "property": "surface energy and work function", "of": {"face": "(1 2 1)", "termination": "Cu4Si, with Cu4Si at 2.07 Å beneath it as cut"}, "method": {"name": "r²SCAN on a slab", "program": "dft", "known_error": "In our r²SCAN tests, work functions were 0.2 eV too low on average and up to 0.7 (37 faces of 16 crystals), and five elements' mean surface energies within 21% of measurement; compounds' are untested."}, "notes": ["The surface stress is rough: in our test on one face of a metal, it went from 0.8 to 1.9 N/m with the mesh and the thickness.", "The cut breaks 32.3 Cu–Cu (2.50 to 2.56 Å) and 21.5 Cu–Si (2.47 to 2.56 Å) bonds per nm², for the two new faces together.", "The slab is bare and stoichiometric. A learned potential (PET-OMat) chose its cut and starting positions, from which r²SCAN relaxed it. A reconstruction may have been missed, and no other thickness was tried."], "values": {"surface_energy_J_per_m2": 1.33, "work_function_eV": 4.94, "tensile_surface_stress_averaged_over_directions_N_per_m": 3.0, "outer_atoms_move_out_from_slab_middle_A": {"Cu": 0.0, "Si": 0.02}}, "structure": {"cell": {"a": 5.626, "c": 3.653}, "sites": [["Cu", "8h", 0.1988, 0.3923, 0], ["Si", "2a", 0, 0, 0]], "relaxed_in": "r²SCAN", "starting_structure": "a calculated one from the Alexandria database", "slab": {"atoms": 30, "thickness_A": 12.4, "surface_cell": {"a": 4.38, "b": 6.71, "gamma": 108.2}}}, "ground_state": {"method": "r²SCAN", "program": "dft", "energy_above_hull_meV_per_atom": 32, "magnetic_order": "none"}, "notes_on_the_results": {"notes": ["The remaining notes are on the crystal's structure and ground state.", "The crystal lies 32 meV per atom above another structure of this formula, one from our own calculations in space group P2_13."]}, "run_times": {"this_property": ["The learned potential PET-OMat, first guess at the structure, which DFT may not use (5 atoms): 11 s on 4 vCPUs (AMD EPYC).", "The learned potential PET-OMat, screening and relaxations of candidate slabs, 3 runs (at most 112 atoms): from 32 s (1 face) to 2.8 min (15 faces) on 16 vCPUs (AMD EPYC), summing to 4.1 min.", "r²SCAN relaxation in a fixed cell, 4 runs (cell with vacuum, 4 steps): from 31 s (30 atoms, 54 k-points) to 57 s (40 atoms, 54 k-points) on 16 vCPUs (AMD EPYC), summing to 2.6 min.", "r²SCAN single point, 5 runs: from 34 s (10 atoms, 1,768 k-points) to 65 s (40 atoms, 104 k-points, cell with vacuum) on 16 vCPUs (AMD EPYC), summing to 4.2 min.", "r²SCAN single point, 3 runs (5 atoms): from 55 s (3,718 k-points) to 87 s (3,825 k-points) on 4 vCPUs (AMD EPYC), summing to 3.7 min.", "Together these used 3.1 vCPU-hours.", "These runs were for 4 cuts of its faces together."]}}